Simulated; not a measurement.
{"formula": "Ba3MgSb2O9", "space_group": "P6_3/mmc", "property": "point defect", "of": {"defect": "Mg vacancy"}, "method": {"name": "r²SCAN supercell at one k-point, searched from several starting structures in PBEsol, corrected for its size, and set against HSE06's band edges", "program": "VASP 6.6.1, with our DFT code for the band edges and the permittivity, and pydefect 0.10.1 for the correction", "known_error": "This sort of defect wasn't checked systematically, but donors' levels deeper than 0.1 eV were 0.4 eV from measured ones on average, and anion vacancies' 0.6 eV, and localised holes were up to 0.8 eV too deep; formation energies were 0.5 eV off for Schottky and Frenkel pairs, nearly all in halides, and a like calculation of neutral oxygen vacancies was 0.8 eV off."}, "notes": ["Charges from +4 to −2 were calculated, in a supercell of 90 atoms whose images lie 10.1 Å apart. There, at one mean-value k-point, away from Γ, VASP relaxed 30 defect structures with PBEsol, and then, with r²SCAN, the best at each charge that the defect held. A relaxation stops, often at its first step in the second functional, once it is predicted to gain under 4 meV more in the first or 8 meV in the second, and that gain is counted. One that runs out of steps may have up to 50 meV left. The size correction (after Kumagai and Oba) uses a static permittivity of 16 to 20 by axis.", "At a charge of 0 or above, the vacancy's holes can bond the anions around it in many ways. So further starting structures brought those anions together, or moved one towards the empty site. The most promising new structures, if any, were also relaxed in r²SCAN, and count where it finds them clearly lower. A still lower one isn't ruled out.", "Each charge's spin was chosen at a k-point that splits degenerate levels, and in PBEsol unless another came close there, so a higher one may be the true one. Only the nearest neighbours are listed, so longer bonds may be left out. HSE06 often makes so wide a gap too narrow, by a few tenths of an eV or, in the widest, by over 2 eV, so levels may lie further from one edge or both than is given, and one just inside the true gap may be missed. The edges' error also passes into the formation energies of charged states, and of those with a shallow or localised carrier.", "The remaining notes are on the crystal's structure and ground state.", "The gap in r²SCAN is typically 20 to 30% too narrow, by our tests."], "caution": "Some of these results are doubtful; see the notes after them.", "values": {"host_band_gap_eV": 4.82, "stable_charges": null, "transition_levels": [{"charges": "0/-1", "above_valence_band_eV": null, "below_conduction_band_eV": null}, {"charges": "-1/-2", "above_valence_band_eV": 1.11, "below_conduction_band_eV": 3.7, "kind": "hole localised at the defect"}], "formation_energy_with_fermi_level_at_valence_band_top_eV": {"+4": 2.64, "+2": 2.85, "0": null, "-1": 5.07, "-2": 6.19}, "formation_energy_with_fermi_level_in_mid_gap_eV": 1.37, "growth_for_these_energies": {"favours_the_defect": "most", "chemical_potentials_from_elements_at_0_K_eV": {"Mg": -5.82}, "in_equilibrium_with": ["O₂ gas at 1000 K and 1 bar", "solid Ba₄Sb₂O₉ (structure by analogy)", "solid BaSb₂O₆ from the Materials Project"]}, "opposite_growth": {"chemical_potentials_from_elements_at_0_K_eV": {"Mg": -3.11}, "in_equilibrium_with": ["solid MgO from the Materials Project", "solid Ba₃Sb₂O₆ from the Materials Project"], "adds_to_formation_energy_eV": 2.71}, "unpaired_electrons": {"-1": 1, "-2": 0}, "capture_of_a_carrier": {"charge_before": -1, "captures": "electron", "zero_phonon_line_eV": 3.71, "relaxation_energy_eV": 1.34, "mean_phonon_energy_meV": 48, "huang_rhys_factor": 27.7, "classical_barrier_to_nonradiative_capture_eV": 1.05, "emission_peak_if_radiative_eV": 2.37, "emission_width_at_300_K_eV": 0.7}}, "structure": {"cell": {"a": 5.859, "c": 14.459}, "sites": [["Ba", "2b", 0, 0, 0.25], ["Ba", "4f", "1/3", "2/3", 0.0891], ["Mg", "2a", 0, 0, 0], ["Sb", "4f", "1/3", "2/3", 0.6512], ["O", "6h", 0.5185, 0.037, 0.25], ["O", "12k", 0.1692, 0.3384, 0.5837]], "relaxed_in": "r²SCAN", "starting_structure": "a measured one from the Crystallography Open Database"}, "ground_state": {"method": "r²SCAN", "program": "our DFT code", "energy_above_hull_meV_per_atom": 0, "magnetic_order": "none"}, "notes_on_the_results": {"notes": ["Aligned by the mean electrostatic potential, HSE06's valence-band top lies 0.83 eV below r²SCAN's, and its conduction-band bottom 0.29 eV above r²SCAN's, whose gap is 3.70 eV with the supercell's settings. These values leave out spin–orbit coupling, which hardly changes the ground state's gap. Unless it is said below, a deep level stays put while those edges move, so its depth changes by that edge's shift.", "The level (0/−1) isn't given: a further hole may well be held like the one before it, but this method can't show how deeply. At the level (−1/−2) the hole is localised on a pair of O that were 2.85 Å apart. Its energy is taken from the orbital that it empties, in the distorted cell with that orbital filled, since r²SCAN would spread it out, and moves with the valence-band top from r²SCAN to HSE06.", "At a charge of −2, its 6 nearest O (at first 2.10 Å away) move about 0.15 Å outwards. At a charge of +2, with two unpaired electrons and 82% of the atoms' spin on two O, one O atom nearby moves 1.0 Å towards the site, and then has 1 O at 1.25 Å, while one other O atom moves 0.8 Å towards the site. At a charge of +4, one O atom nearby moves 2.1 Å, into the empty site, and then has 2 O at 1.45 Å, while one other O atom moves 1.5 Å, and 4 atoms have between them formed 3 O–O bonds of 1.45 Å. At a charge of −1 the defect has the localised hole. It is shared by two O, which close from 2.85 to 2.49 Å and hold 57% and 34% of its orbital.", "At a charge of −1 the defect can capture an electron from the conduction-band bottom, which frees 3.71 eV. The atoms then move, by 3.8 amu^½ Å in mass-weighted distance, and give 1.34 eV to phonons, so the emission peaks at 2.37 eV. Of that relaxation, 0.32 eV is the correction for the cell's size, mostly for the ions' polarisation beyond it. The motion and its forces are only those within the cell. By the forces that set off that motion, the phonons' mean energy is 48 meV, and so the Huang–Rhys factor is 28. That makes the band 0.60 eV wide at half its height in the cold, and 0.70 eV at 300 K. The two states' parabolas cross 1.0 eV up, which is the classical barrier to capture without light. Any error in HSE06's gap passes into these energies. Stiff modes rule the phonons' mean energy, so the Huang–Rhys factor is a lower bound. The electron is taken from its band's edge, though by this method it first traps itself in this crystal, by 0.42 eV, which would lower the zero-phonon line by as much. In our tests in GaN, this method's emission peaks were 0.15 to 0.9 eV too low.", "These further numbers aren't settled. By r²SCAN's own states, at +4, +3, +2, +1, 0, −1 and −2, without the trapped one, the metastable (0/−1) lies 0.83 eV above the valence-band top, and (+1/−2) lies 0.85 eV above the valence-band top. A carrier in a wide orbital is counted from its band edge there, and moves with it from r²SCAN to HSE06. The energy of so spread a hole depends on the cell. At its one k-point, the perfect crystal's highest filled level lies 0.12 eV below the valence-band top.", "With the Fermi level at the valence-band top, Sb on Mg's site and a distant vacancy of Sb together cost 5.2 eV less, so there this vacancy may turn into such a pair. By this method a hole also traps itself in the perfect crystal, by 0.45 eV, so no more than the rest of its depth binds it to the defect. Whether a charge more positive than 0 is stable isn't known, since that turns on an energy that this method can't give.", "These numbers aren't settled, and are only for information. The charges that came out stable are +4, +2, −1 and −2. With the Fermi level at the valence-band top, the formation energy came out at 4.62 eV at a charge of +3, 3.64 eV at +1 and 5.01 eV or less at 0. A bound isn't a run's energy, but that of the next charge with a weakly bound carrier added. Counted from the valence-band top, the runs put the level (+4/+2) at 0.11 eV and the level (+2/−1) at 0.74 eV.", "O₂ is taken as no richer than at 1000 K and 1 bar, and all else is at 0 K. With the Fermi level less than 1.72 eV below the conduction-band bottom its energy is below zero, so it would form until it had pushed the Fermi level back."]}, "run_times": {"this_property": ["Our DFT code, HSE06 single point with band energies (30 atoms, 32 k-points, bands at 1 k-point): 1.9 min on 16 vCPUs (AMD EPYC).", "Our DFT code, r²SCAN single point with band energies (30 atoms, 50 k-points, bands at 4 k-points): 24 s on 4 vCPUs (AMD EPYC).", "Our DFT code, r²SCAN DFPT Γ-point phonons, permittivity and Born charges with their ground state (30 atoms, 32 k-points, further k-points of its own for the field's response): 2.5 min on 16 vCPUs (Intel Xeon).", "pydefect, finite-size charge corrections, 38 runs: 2 to 7 s each on 4 vCPUs (AMD EPYC), summing to 1.8 min.", "Its runs, timed or not, include those on the perfect crystal, and any on an element, but not those behind its hull of competing phases."]}}